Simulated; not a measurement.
{"what": "The passage of one CO molecule from the gas through monolayer h-BN with a triangular 16-atom hole (ten B and six N) whose 12 rim atoms are replaced by O.", "series": ["Gases through monolayer h-BN with a triangular 16-atom hole (ten B and six N) whose 12 rim atoms are replaced by O (the gas changes)", "CO through openings in monolayer h-BN (the opening changes)"], "method": "Plane-wave PAW DFT in VASP 6.6.1, with Gaussian smearing of 0.01 eV, and a correction of the energy for the cell's dipole. Structures, and every value that names no other method, are from r²SCAN+rVV10 on Γ alone, at its own lattice constant. Structures, paths and vibrations are on quicker settings (450 eV, coarser grids and softer datasets), and the values under energies are single points at 500 eV. At each minimum and top the next lower total moment was tried too. So was the next higher, if the free guest and the empty sheet have that much, if moments were opposed, or if the gap for turning a spin was under 1.2 eV. Where a low-lying state had two or more unpaired electrons on separate atoms, one start with those opposed was tried as well. The values of HSE06+D3(BJ), rev-vdW-DF2, RPBE+D3(0) are single points at those structures, from r²SCAN+rVV10's lowest spin state and any of another total within 0.4 eV, and not their own minima or saddles. D3 is added by the library dftd3, with no three-body term. The periodic cell is neutral, with one guest, and the sheet free-standing, with no substrate or field. Spin is collinear, with no spin–orbit coupling. Energies are static, with no zero-point or thermal terms, except where they say so.", "search": "The learned potential PET-MAD-S 1.6 proposed the structures. It relaxed the gas from 36 random places and turns within the sheet, each at a fixed height and within 4.0 Å of the defect's middle, and from ten above it. From 2 of the lowest of those in which the gas and the sheet stayed whole, it pulled the gas out to both sides, which gave 2 whole ways through. r²SCAN+rVV10 followed the lowest from end to end, by our own optimiser: each image was relaxed across the path, with a spring to its proposed place, and the saddles of any highest humps were then converged with no spring. A saddle's order was tested only in the gas's own vibrations. Minima were relaxed in r²SCAN+rVV10 with every atom free and the cell fixed. No way was tried on which the gas comes out in pieces or changes atoms with the sheet, and reactions weren't searched for, so a lower route or minimum may exist.", "lab_check": "This kind missed four of its five marks against measurements, in r²SCAN+rVV10, one of them only for want of two rates. The barriers out of bilayer silica's cage for Ar, Kr and Xe are 1% under, 11% over and 22% over those that we infer from release temperatures on Ru (Zhong et al., Adv. Funct. Mater. 29, 1806583), so their rise from Ar to Xe is 57% too steep. Ten wells on graphene are 19% deeper in all than values scaled from graphite's, and neon's twice as deep. Three wells' heights are within 4%. Of twelve measured limits on rates through perfect sheets, ten are met, and for two we have no rate. We found no measured barrier for a known vacancy, boundary or hole, so those are unchecked.", "known_errors": "The search can miss a lower path or minimum. Eight random cases were searched again, harder and from another seed: seven gave the same within 2 meV, and one a top 16% higher. In cells 1.8 times as large, three cases on graphene and h-BN had tops and wells within 7%. The other functionals are at the main one's lattice constant, so part of their spread is strain. In graphene and h-BN, RPBE gains about 0.8 eV for each Å by which the sheet's bonds lengthen in all, which can be most of a low barrier, and rev-vdW-DF2 a third of that. On the chalcogenides that turns the relaxations' noise into up to 0.01 eV, or all of helium's well. ", "definitions": "Energies count from the free, relaxed gas and the empty sheet, unless they say otherwise. The path runs from above the sheet to below it. A height is that of the gas's centre of mass over the sheet's middle plane, as that lies about the opening. A well is a minimum in which the gas is whole, and none of its atoms lies within 1.2 times their covalent radii's sum of one of the sheet's. A minimum that fails that test counts as bonded, but for a noble gas's. The energy that is simply called the well's is that of the lowest before the path's first hump, or where the faces are alike or, as here, a flat sheet buckles by under 0.3 Å, of any deeper one after its last, whose mirror image would come first. One within the opening is any between the first and last humps, and can lie outside the sheet. The contacts are the shortest, and the tightest for the atoms' covalent radii, and needn't be whole shells. An element's widening is the mean move, away from the gas and within the sheet's plane, of its atom that is nearest to the gas and any up to 0.3 Å further. A tilt is the angle of the line from its O to its C from the upward normal.", "empty_sheet": {"cell": "B54O12N46", "lattice_constant_A": 2.498, "faces_are_alike": false, "widest_straight_channel_radius_to_the_nuclei_A": 3.88, "buckling_A": 0.17, "cell_moment_muB": 0, "gap_between_the_cells_levels_at_Γ_eV": {"r²SCAN+rVV10": 5.56, "HSE06+D3(BJ)": 6.05}, "about": "This is the lowest form that was found from starts near the plain cut. One whose atoms have hopped to other sites could be lower.", "largest_move_as_the_opening_relaxed_A": 0.14}, "free_gas": {"bonds_A": ["O–C 1.135"], "moment_muB": 0}, "outcome": "In r²SCAN+rVV10 the path's images show no hump of over 0.02 eV, so no saddle was climbed.", "energies": {"well_over_the_free_gas_eV": {"r²SCAN+rVV10": -0.127, "HSE06+D3(BJ)": -0.11, "rev-vdW-DF2": -0.12, "RPBE+D3(0)": -0.124}}, "agreement": {"well_over_the_free_gas": "The 4 functionals span 0.017 eV (13% of r²SCAN+rVV10's value), and agree on the sign."}, "well": {"height_A": 2.83, "from_the_axis_A": 4.37, "tilt_degrees": 93, "own_bonds_A": ["O–C 1.135"], "closest_contacts_A": ["C to O 3.04", "C to B 3.37", "O to O 3.11"], "bader_charge_e": 0.0, "largest_move_of_a_sheet_atom_A": 0.05, "cell_moment_muB": 0, "gap_between_the_cells_levels_at_Γ_eV": {"r²SCAN+rVV10": 4.96, "HSE06+D3(BJ)": 6.03}}, "path": {"about": "In r²SCAN+rVV10 on the quicker settings, with the smearing's entropy. Here energies count from the first image, in which the gas is already near the sheet, at about -0.04 eV from the free gas. The images include the saddles that were climbed. The others are only roughly relaxed, on springs, and can lie a few per cent over those. Of two humps that mirror each other only one was climbed.", "images_height_A": [3.41, 2.87, 2.33, 1.79, 1.39, 1.05, 0.66, 0.18, -0.32, -0.8, -1.22, -1.3, -1.5, -1.83, -2.34, -2.87, -3.41], "images_eV": [0.0, -0.02, -0.05, -0.07, -0.07, -0.07, -0.06, -0.07, -0.07, -0.06, -0.04, -0.05, -0.06, -0.05, -0.03, -0.01, 0.01], "images_tilt_degrees": [78, 79, 77, 71, 60, 53, 49, 40, 35, 35, 38, 38, 36, 41, 52, 57, 58]}, "structures": {"about": "Cartesian positions in Å, from r²SCAN+rVV10, of the guest and then of 30 of the sheet's atoms about its way.", "cell": [[19.986, 0.0, 0.0], [-9.993, 17.309, 0.0], [0.0, 0.0, 14.0]], "empty": ["B -2.45 4.35 -0.03", "O -1.22 3.69 -0.04", "B 2.54 -4.30 -0.05", "N 3.77 -5.04 -0.01", "O 2.58 -2.90 -0.06", "O 3.81 -0.78 -0.06", "B 0.00 4.35 -0.02", "O 1.22 3.69 -0.04", "N 0.00 5.79 0.02", "B 5.02 -4.33 0.02", "B 3.76 -2.17 -0.04", "N 5.01 -2.89 0.01", "B 4.99 -0.05 -0.04", "N 6.25 -0.75 0.00", "O 5.03 1.33 -0.06", "B 2.45 4.35 -0.03", "O 3.66 3.69 -0.05", "B 1.24 6.51 0.03", "N 2.48 5.79 0.00", "B 6.26 -2.18 0.02", "B 7.49 -0.01 0.00", "B 6.19 2.09 -0.05", "N 7.48 1.43 -0.03", "B 4.91 4.31 -0.05", "N 6.16 3.56 -0.05", "B 3.74 6.50 0.00", "N 4.98 5.76 -0.03", "O -3.81 -0.78 -0.04", "O -2.58 -2.90 -0.04", "O 1.36 -5.02 -0.07"], "well": ["O 4.09 1.89 2.80", "C 3.30 2.70 2.75", "B -2.45 4.35 -0.05", "O -1.22 3.69 -0.07", "B 2.54 -4.30 -0.05", "N 3.77 -5.04 0.01", "O 2.58 -2.90 -0.07", "O 3.81 -0.78 -0.08", "B 0.00 4.35 -0.04", "O 1.22 3.69 -0.08", "N 0.00 5.79 0.02", "B 5.02 -4.33 0.05", "B 3.76 -2.17 -0.04", "N 5.01 -2.89 0.03", "B 4.99 -0.05 -0.06", "N 6.25 -0.75 0.00", "O 5.03 1.33 -0.11", "B 2.45 4.35 -0.06", "O 3.66 3.69 -0.10", "B 1.24 6.51 0.04", "N 2.48 5.79 0.00", "B 6.26 -2.18 0.05", "B 7.49 -0.01 0.00", "B 6.19 2.09 -0.08", "N 7.48 1.43 -0.04", "B 4.91 4.31 -0.08", "N 6.16 3.56 -0.09", "B 3.74 6.50 0.00", "N 4.98 5.76 -0.05", "O -3.81 -0.78 -0.05", "O -2.58 -2.90 -0.05", "O 1.37 -5.02 -0.08"]}, "run_times": ["r²SCAN+rVV10 relaxations of the perfect sheet's unit in VASP, at eight lattice constants (2 atoms): 412 s on 8 vCPUs (AMD EPYC).", "starting structures, relaxed by the learned potential PET-MAD-S 1.6, 2 runs (112 atoms): 98 to 314 s each on 4 vCPUs (AMD EPYC).", "r²SCAN+rVV10 relaxation in VASP, with any trials of other spin states, 6 runs (112 to 114 atoms): 2,595 to 11,978 s each on 16 vCPUs (AMD EPYC, Intel Xeon).", "r²SCAN+rVV10 relaxation in VASP, with any trials of other spin states (2 atoms): 258 s on 8 vCPUs (AMD EPYC).", "a search for resting places and paths, by the learned potential PET-MAD-S 1.6 (114 atoms): 1,448 s on 8 vCPUs (AMD EPYC).", "r²SCAN+rVV10 relaxation of one image across its path, in VASP, 17 runs (114 atoms): 437 to 906 s each on 16 vCPUs (AMD EPYC, Intel Xeon).", "single points in VASP, with any trials of other spin states, by r²SCAN+rVV10, rev-vdW-DF2, RPBE+D3(0), 2 runs (112 to 114 atoms): 1,114 to 1,996 s each on 16 vCPUs (AMD EPYC, Intel Xeon).", "single points in VASP, with any trials of other spin states, by r²SCAN+rVV10, HSE06+D3(BJ), 2 runs (112 to 114 atoms): 1,062 to 1,352 s each on 32 vCPUs (Intel Xeon).", "the guest's vibrations by finite differences, in r²SCAN+rVV10, in VASP (2 atoms): 657 s on 8 vCPUs (AMD EPYC).", "single points in VASP, with any trials of other spin states, by r²SCAN+rVV10, rev-vdW-DF2, RPBE+D3(0) (2 atoms): 285 s on 8 vCPUs (AMD EPYC).", "single points in VASP, with any trials of other spin states, by r²SCAN+rVV10, HSE06+D3(BJ) (2 atoms): 202 s on 8 vCPUs (AMD EPYC).", "single points in VASP, with any trials of other spin states, by r²SCAN+rVV10 (2 atoms): 113 s on 8 vCPUs (AMD EPYC)."]}